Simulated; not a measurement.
{"formula": "C12H38B4N2O6", "space_group": "P-1", "property": "relaxed structure and formation energy", "method": {"name": "r²SCAN+rVV10", "program": "dft", "known_error": "On molecular and organic crystals with hydrogen in our tests, none with a Hubbard U, it put 14 formation energies 0.1 eV per atom below their measured enthalpies, and made volumes 5% too small, on average. Its competing phases and elements may have used any of our builds. Put on one zero, their energies agreed within 0.13 meV per atom in nine of ten, but about one magnetic run in fifty ended in another state."}, "notes": ["A learned potential took the relaxation's first steps, and DFT finished it. No distortion of lower symmetry was looked for, except any that an order of spins or orbitals brings, so the crystal may be unstable against one.", "The hull is built from a list of measured and predicted phases of these elements, in the same method. Most of those were relaxed by a learned potential and then loosely by DFT, which in a few left the potential's cell as it was.", "The formation energy leaves out zero-point energy, which matters with so much hydrogen, and in our tests those of compounds rich in N–H bonds lay 0.06 to 0.19 eV per atom below their measured enthalpies.", "The cohesive energy is relative to free atoms, and not to free molecules.", "An organic compound can lie far above the hull and still keep, since its bonds change only over high barriers.", "The groups are judged by their atoms' distances, and leave out bonds to metals.", "A label such as C1 counts that element's sites, in the structure's order.", "The formation energy is relative to graphite, H₂ molecules, α-rhombohedral B, O₂ molecules and N₂ molecules.", "Our list of phases has no other structure of this formula, so none was compared.", "In a crystal of molecules, the gap in r²SCAN+rVV10 was typically 35 to 45% narrower than by G₀W₀ in our tests."], "structure": {"cell": {"a": 8.356, "b": 8.286, "c": 8.762, "alpha": 116.97, "beta": 97.39, "gamma": 108.24}, "sites": [["C", "2i", 0.0496, 0.2802, 0.0523], ["C", "2i", 0.1348, 0.7314, 0.991], ["C", "2i", 0.2634, 0.2858, 0.2593], ["C", "2i", 0.29, 0.2494, 0.4115], ["C", "2i", 0.3065, 0.3824, 0.718], ["C", "2i", 0.3108, 0.562, 0.8791], ["H", "2i", 0.0625, 0.1625, 0.9346], ["H", "2i", 0.0692, 0.7178, 0.6422], ["H", "2i", 0.1163, 0.8641, 0.4429], ["H", "2i", 0.1461, 0.4257, 0.0854], ["H", "2i", 0.1714, 0.7458, 0.123], ["H", "2i", 0.1848, 0.1073, 0.3759], ["H", "2i", 0.1961, 0.2463, 0.6869], ["H", "2i", 0.2115, 0.6131, 0.5896], ["H", "2i", 0.2305, 0.8631, 0.9988], ["H", "2i", 0.2945, 0.1831, 0.1469], ["H", "2i", 0.2917, 0.7328, 0.3812], ["H", "2i", 0.2999, 0.0643, 0.8391], ["H", "2i", 0.3536, 0.439, 0.3044], ["H", "2i", 0.3563, 0.5614, 1.0025], ["H", "2i", 0.3626, 0.988, 0.612], ["H", "2i", 0.4061, 0.6994, 0.8952], ["H", "2i", 0.4184, 0.241, 0.4376], ["H", "2i", 0.4308, 0.3664, 0.7465], ["H", "2i", 0.4794, 0.9387, 0.7888], ["B", "2i", 0.2226, 0.8117, 0.4868], ["B", "2i", 0.3402, 0.9397, 0.7368], ["O", "2i", 0.0845, 0.2559, 0.2021], ["O", "2i", 0.1381, 0.5559, 0.8535], ["O", "2i", 0.2868, 0.4089, 0.5685], ["N", "2i", 0.1843, 0.7318, 0.6115]], "relaxed_in": "r²SCAN+rVV10", "before_relaxation": {"source": "a measured one from the Crystallography Open Database", "space_group": "P-1", "cell": {"a": 8.499, "b": 8.572, "c": 8.883, "alpha": 117.05, "beta": 97.77, "gamma": 107.32}, "sites": [["C", "2i", 0.0485, 0.2805, 0.058], ["C", "2i", 0.1324, 0.7318, 0.9864], ["C", "2i", 0.2587, 0.2844, 0.2647], ["C", "2i", 0.2848, 0.2544, 0.4175], ["C", "2i", 0.3049, 0.3916, 0.7226], ["C", "2i", 0.3086, 0.5661, 0.8785], ["H", "2i", 0.0613, 0.1775, 0.9547], ["H", "2i", 0.091, 0.724, 0.629], ["H", "2i", 0.131, 0.859, 0.443], ["H", "2i", 0.1324, 0.4055, 0.0848], ["H", "2i", 0.1657, 0.7428, 0.1032], ["H", "2i", 0.1908, 0.134, 0.3881], ["H", "2i", 0.2074, 0.276, 0.6978], ["H", "2i", 0.215, 0.639, 0.586], ["H", "2i", 0.2149, 0.8467, 0.9941], ["H", "2i", 0.2831, 0.1905, 0.1648], ["H", "2i", 0.297, 0.743, 0.388], ["H", "2i", 0.3, 0.045, 0.826], ["H", "2i", 0.3396, 0.4149, 0.3015], ["H", "2i", 0.3457, 0.5669, 0.9895], ["H", "2i", 0.357, 0.976, 0.608], ["H", "2i", 0.3923, 0.6831, 0.8905], ["H", "2i", 0.3972, 0.2438, 0.4413], ["H", "2i", 0.4148, 0.3768, 0.7491], ["H", "2i", 0.461, 0.933, 0.776], ["B", "2i", 0.2267, 0.8124, 0.4826], ["B", "2i", 0.3394, 0.9346, 0.732], ["O", "2i", 0.0839, 0.2611, 0.2088], ["O", "2i", 0.1389, 0.5635, 0.8506], ["O", "2i", 0.2837, 0.4125, 0.5713], ["N", "2i", 0.1883, 0.737, 0.6057]]}}, "values": {"formation_energy_eV_per_atom": -0.319, "energy_above_hull_meV_per_atom": 326, "cohesive_energy_eV_per_atom": 4.08, "band_gap_eV": 5.97, "gap_is_direct": false, "least_direct_gap_eV": 5.99, "density_g_per_cm3": 1.19, "volume_Å3_per_atom": 7.85, "magnetic_order": "none", "covalent_groups_of_non_metals_per_formula_unit": {"C12H24O6": 1, "B2NH7": 2}, "dimensions_of_bonding": 0, "is_polar": false, "nearest_neighbours_Å": {"H–N": 1.02, "C–H": 1.1, "H–B": 1.2, "C–O": 1.41}, "neighbours": {"C1, C2, C3, C4, C5 and C6": "2 H at 1.10 Å (107 to 109° apart), 1 O at 1.41 to 1.42 Å and 1 C at 1.50 Å (O–C–C 108 to 110°)", "H1, H4, H5, H6, H7, H9, H10, H13, H14, H16, H17 and H18": "1 C at 1.10 Å", "H2 and H8": "1 N at 1.02 Å, facing 1 O at 1.92 to 1.98 Å (N–H···O 157 to 174°)", "H3, H11, H12 and H19": "1 B at 1.20 Å", "H15": "2 B at 1.34 and 1.36 Å (89° apart)", "B1": "3 H (2 at 1.20 and 1 at 1.36 Å), 1 N at 1.53 Å and 1 B at 1.89 Å (N–B–B 52°)", "B2": "3 H (2 at 1.20 and 1 at 1.34 Å), 1 N at 1.54 Å and 1 B at 1.89 Å (N–B–B 52°)", "O1, O2 and O3": "2 C at 1.41 to 1.42 Å (112° apart)", "N": "2 H at 1.02 Å (111° apart) and 2 B at 1.53 and 1.54 Å (B–N–B 76°)"}, "lowest_mixture_of_other_formulas": [{"formula": "CH4", "space_group": "I-43m", "share_of_atoms": 0.645, "formation_energy_eV_per_atom": -0.258, "structure_is_from": "the Materials Project"}, {"formula": "NH4B3O5", "space_group": "C2/c", "share_of_atoms": 0.252, "formation_energy_eV_per_atom": -1.793, "structure_is_from": "the Materials Project"}, {"formula": "C", "share_of_atoms": 0.065}, {"formula": "NH3", "space_group": "P2_13", "share_of_atoms": 0.026, "formation_energy_eV_per_atom": -0.365, "structure_is_from": "the Materials Project"}, {"formula": "BN", "space_group": "P6_3/mmc", "share_of_atoms": 0.013, "formation_energy_eV_per_atom": -1.409, "structure_is_from": "the Materials Project"}], "energy_above_that_mixture_meV_per_atom": 326}, "measured": ["Measured at 150 K: a = 8.499 Å, b = 8.572 Å, c = 8.883 Å, α = 117.05°, β = 97.77° and γ = 107.32° (Journal of the American Chemical Society, 2010; COD 4102815). The relaxed volume is 6.7% smaller. In the measured cell, the relaxed fractional coordinates put every atom but H within 0.09 Å of its measured place, and every H within 0.24 Å. A measured place of H is often rough, above all where it was found with X-rays, which hardly see H and put it too near the atom that it is bonded to."], "notes_on_the_results": {"notes": ["Its volume ends 7% smaller than in the measured structure from which it began. The calculation leaves out thermal and zero-point expansion.", "The strongest bonds, judged by their lengths, form separate C₁₂H₂₄O₆ and H₇B₂N groups, and the shortest contact between those is H–O at 1.92 Å. Between atoms other than H it is O–N at 2.94 Å.", "No moments survive from a start with parallel spins.", "The band gap is indirect, from a point near k = (0.34, −0.42, 0.37) to the zone-boundary point k = (0, 0.5, −0.5). At their nearest, the two edges' k-points lie 0.30 Å⁻¹ apart. The least direct gap lies at the zone-boundary point k = (0, 0.5, −0.5). Here k is in the reciprocal axes of the conventional cell."]}, "run_times": {"relaxation_and_ground_state": ["The learned potential PET-MAD, first guess at the structure, which DFT may not use (62 atoms): 46 s on 4 vCPUs (AMD EPYC).", "r²SCAN+rVV10 single point (62 atoms, 3×3×3 k-mesh, spin-polarised): 12 s on 16 vCPUs (AMD EPYC).", "r²SCAN+rVV10 relaxation, 2 runs (62 atoms): 20 s (96 k-points, 2 steps) and 25 s (3×3×3 k-mesh, 10 steps) on 16 vCPUs (AMD EPYC).", "r²SCAN+rVV10 single point with band energies, 3 runs (62 atoms, 3×3×3 k-mesh): from 13 s (bands at 38 k-points) to 20 s (bands at 108 k-points) on 16 vCPUs (AMD EPYC), summing to 46 s.", "Together these used 31 vCPU-minutes."]}}